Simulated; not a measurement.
{"formula": "La2AsSe", "space_group": "R-3m", "property": "Bader charges", "method": {"name": "r²SCAN+rVV10, with Bader's analysis of the density", "program": "our DFT code", "known_error": "In our tests on over 100 crystals, our DFT code's and VASP's mean charges of an element differed by 0.01 e in the median, and by about 0.3 e at most, in perchlorates, where our DFT code's match a calculation with all the electrons."}, "notes": ["A Bader charge is not an oxidation state: in a salt it's usually smaller, and in an alloy it also counts how the atoms share the space.", "Our own script averages the atoms' charges, and gives any maximum of the density on a bond between two like atoms of a non-metal or metalloid to those atoms.", "Electrons between the atoms, as in an electride, count as an atom's unless the density has a maximum there."], "values": {"mean_charges_e": {"La": 1.62, "As": -1.79, "Se": -1.44}, "mean_basin_volumes_Å3": {"La": 23.2, "As": 34.7, "Se": 34.0}}, "structure": {"cell": {"a": 4.333, "c": 21.245}, "sites": [["La", "6c", 0, 0, 0.2528], ["As", "3a", 0, 0, 0], ["Se", "3b", 0, 0, 0.5]], "relaxed_in": "r²SCAN+rVV10", "starting_structure": "a calculated one from the Alexandria database"}, "ground_state": {"method": "r²SCAN+rVV10", "program": "our DFT code", "energy_above_hull_meV_per_atom": 0, "magnetic_order": "none"}, "run_times": {"this_property": ["Our DFT code, r²SCAN+rVV10 single point with Bader charges (4 atoms, 2,048 k-points): 23 s on 4 vCPUs (AMD EPYC)."]}}